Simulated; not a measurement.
{"formula": "RuV3S6", "space_group": "P-1", "property": "Bader charges", "method": {"name": "r²SCAN, with Bader's analysis of the density", "program": "our DFT code", "known_error": "In our tests on over 100 crystals, our DFT code's and VASP's mean charges of an element differed by 0.01 e in the median, and by about 0.3 e at most, in perchlorates, where our DFT code's match a calculation with all the electrons."}, "notes": ["Sites are numbered by element in the order of the structure's list, and are given only where an element's atoms differ by 0.05 e or more.", "A Bader charge is not an oxidation state: in a salt it's usually smaller, and in an alloy it also counts how the atoms share the space.", "Our own script averages the atoms' charges, and gives any maximum of the density on a bond between two like atoms of a non-metal or metalloid to those atoms.", "Electrons between the atoms, as in an electride, count as an atom's unless the density has a maximum there.", "The remaining notes are on the crystal's structure and ground state.", "Without a U, r²SCAN can turn an insulating sulfide or selenide with moments into a metal, as r²SCAN did GaV₄S₈ in our tests, though most such metals had no gap in HSE06 either.", "r²SCAN can give a metal moments that are too large, or that the real one lacks, and can choose the wrong order."], "caution": "The crystal's structure or ground state is in some doubt; see the notes after the results.", "values": {"mean_charges_e": {"Ru": 0.7, "V": 1.52, "S": -0.88}, "charges_of_unlike_sites_e": {"V1": 1.54, "V2": 1.51}, "mean_basin_volumes_Å3": {"Ru": 13.7, "V": 9.1, "S": 20.6}}, "structure": {"cell": {"a": 5.803, "b": 5.879, "c": 6.467, "alpha": 90.56, "beta": 116.33, "gamma": 119.56}, "sites": [["Ru", "1a", 0, 0, 0], ["V", "1g", 0, 0.5, 0.5], ["V", "2i", 0.3536, 0.1795, 0.5125], ["S", "2i", 0.16, 0.9113, 0.7461], ["S", "2i", 0.1596, 0.7493, 0.2458], ["S", "2i", 0.5009, 0.5884, 0.7566]], "relaxed_in": "r²SCAN", "starting_structure": "a calculated one from the Alexandria database"}, "ground_state": {"method": "r²SCAN", "program": "our DFT code", "energy_above_hull_meV_per_atom": 87, "magnetic_order": "ferrimagnetic", "kind_of_order_is_decided_in_this_method": false}, "notes_on_the_results": {"notes": ["The remaining notes are on the crystal's structure and ground state.", "The magnetic order is undecided, since most of the net moment is that of V spins, alone or in chains or layers, on which the other spins' couplings largely cancel, and no order was obtained that differs only in that these alternate.", "In its magnetic order, a distortion shifts atoms by up to 0.08 Å, which is averaged out in the structure that is given."]}, "run_times": {"this_property": ["Our DFT code, r²SCAN single point with Bader charges (10 atoms, 640 k-points, spin-polarised): 2.7 min on 16 vCPUs (Intel Xeon)."]}}